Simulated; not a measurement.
{"formula": "BaCa2CdBr8", "space_group": "P2/m", "property": "spin–orbit splittings at the band edges", "method": {"name": "r²SCAN with spin–orbit coupling", "program": "dft", "known_error": "In our tests on 11 semiconductors with no atom heavier than tellurium, r²SCAN's split-off energies were typically 5% under the measured ones (in Carrier and Wei, arXiv:cond-mat/0403409), while its gaps are usually too narrow, and its spin splittings have had only one test against measurement (Sakano et al., arXiv:1205.3005)."}, "notes": ["The bands, and so the gap, were made self-consistent with spin–orbit coupling, with no atom moved.", "The crystal has an inversion, which with time reversal keeps every level twofold, so no band's spins are split.", "The remaining notes are on the crystal's structure and ground state.", "The gap of a halide in r²SCAN+rVV10 is typically 25 to 35% too narrow, by our tests."], "structure": {"cell": {"a": 6.621, "b": 8.826, "c": 6.898, "beta": 90.74}, "sites": [["Ba", "1a", 0, 0, 0], ["Ca", "2l", 0.5, 0.2625, 0.5], ["Cd", "1b", 0, 0.5, 0], ["Br", "2m", 0.2663, 0, 0.6235], ["Br", "2n", 0.2476, 0.5, 0.6601], ["Br", "4o", 0.2526, 0.2813, 0.1531]], "relaxed_in": "r²SCAN+rVV10", "starting_structure": "a calculated one from the Alexandria database"}, "values": {"r²SCAN_gap_without_the_coupling_eV": 3.72, "r²SCAN_gap_with_the_coupling_eV": 3.63, "valence_top_at": "Γ", "conduction_bottom_at": "Γ", "valence_spin_splitting_meV": 0, "valence_spin_splitting_coefficient_α_eV_Å": 0, "conduction_spin_splitting_meV": 0, "conduction_spin_splitting_coefficient_α_eV_Å": 0}, "ground_state": {"method": "r²SCAN+rVV10", "program": "dft", "energy_above_hull_meV_per_atom": 69, "magnetic_order": "none"}, "notes_on_the_results": {"notes": ["Without the coupling, neither edge is a threefold level that lies clear of the other bands, so no split-off energy is given."]}, "run_times": {"this_property": ["r²SCAN single point, 2 runs (12 atoms): 15 s (24 k-points) and 33 s (96 k-points) on 4 vCPUs (Intel Xeon).", "r²SCAN single point with band energies (12 atoms, 24 k-points, bands at 68 k-points): 5 s on 16 vCPUs (AMD EPYC).", "r²SCAN single point with band energies (12 atoms, 24 k-points, bands at 27 k-points): 27 s on 4 vCPUs (Intel Xeon).", "r²SCAN+SOC single point with band energies (12 atoms, 24 k-points, with a search for the band edges over many further k-points): 8 s on 16 vCPUs (AMD EPYC).", "Together these used 8.5 vCPU-minutes."]}}